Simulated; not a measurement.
{"film": "amorphous Ga₂O₃", "defect": "one H in an oxygen vacancy", "method": "Plane-wave PAW DFT in VASP 6.6.1, with the potentials In_d, Ga_d_GW, Zn, O and H, at 450 eV, in a periodic amorphous cell of about 72 metal atoms, made self-consistent at the one k-point (¼, ¼, ¼). Each run begins with a rough one in PBEsol, which in a charged cell gives a BRMIX warning, as it starts from neutral atoms. Every run is a single point at a structure that r²SCAN relaxed in our DFT code, in a cell that a learned potential had quenched. A defect's structure is a minimum from a search about one site. It needn't be the lowest there, nor its charge the stable one. The cell has one defect for about 100 O, and a uniform background cancels any charge. Its O are matched to the perfect film's by the least movement, which also names any vacant site, and a distance from the defect is from the nearest of that site and its H. r²SCAN and LAK are meta-GGAs, and HSE06 is a screened hybrid. A hyperfine coupling, as ESR or ENDOR sees it, is between the cell's one unpaired electron and a nucleus, with the atoms at rest, scalar relativity and no spin–orbit coupling. It has an isotropic (Fermi contact) part and a dipolar one, and its principal values include both. The core's polarisation is included for O, and left out for the metals. The nuclear g-factors are 5.586 for ¹H, −0.758 for ¹⁷O, 1.231 for ¹¹⁵In, 1.344 for ⁶⁹Ga and 0.350 for ⁶⁷Zn, from PySCF's table. An atom's spin is that within its own sphere, so the atoms' spins add up to less than one, and H's small sphere holds only about 37% of a neutral H atom's. The spread is the share of the atoms over which the spin lies, by the participation ratio of their spins' sizes. The pattern's standard deviation is that in field of all the ESR lines together, resolved splittings included, from the couplings of all the cell's In, Ga and H, taken as those isotopes, over all directions, at a g of 2 and in a much greater field. It isn't one line's width, and where one nucleus gives most of it, ESR may see separate lines. In, Ga and Zn count as bonded to O within 2.65, 2.35 and 2.5 Å, and to H within 2.45, 2.2 and 2.25, and H to O within 1.3.", "film's_making": "The film is modelled by 8 cubic, periodic and stoichiometric cells of 180 atoms, with no surface and no hydrogen of their own. A learned potential cooled each from a melt, at 10 K/ps from 1,900 to 700 K, at no pressure. r²SCAN relaxed the cells to zero pressure, though a cube keeps a shear stress of about 1 GPa, and aged them: it put a vacancy (neutral, and +2) or a proton at each O, or a hydride beside each metal atom, relaxed, undid that and relaxed again, and kept any form that was over 0.04 eV lower with no O–O or metal–metal bond. A wider search can still find lower ones. A sputtered or ALD film isn't made so, and its structure may differ.", "known_errors": "Such a form is almost never the stable one, and many sites have none. Of about 2,100, 99% lay over the mean of the two neighbouring charges in HSE06, and a neutral H atom by 1.7 to 3.2 eV. In eight small radicals in r²SCAN, each element's largest principal values were on average within 3% of those of PySCF with all electrons. In another, whose spin lies in a p orbital of O, r²SCAN's isotropic part there was 50% too large, and HSE06's 4%. At a Zn with spin in its d shell, the core's term that is left out can exceed the isotropic coupling. In six defects' cells in r²SCAN, four k-points moved the largest isotropic coupling by at most 3%, though in three the gap closed, so a larger cell, which wasn't tried, might not hold the electron so. LAK's and HSE06's values are at r²SCAN's structure, and would differ at their own. No second code has repeated a film.", "lab_check": "Against the largest principal values at ten nuclei, of interstitial Zn in ZnSe, H in CaF₂, muonium in MgO and the radicals ZnH, GaO and InO, HSE06's median miss was 5%, with eight within 30%, which passes our bars of 15% and three quarters. r²SCAN's was 5%, and LAK's 6%. But the only Ga and In among them, in GaO and InO, were 46 and 68% too small in HSE06, 30 and 44% in r²SCAN, and 10 and 12% in LAK. We found no measured coupling of a vacancy, or in a film.", "series": "Hyperfine couplings: single H atoms in oxygen vacancies in amorphous Ga₂O₃", "cell": {"name": "cell 1, site 108, from a later search", "atoms_with_no_defect": "Ga72 O108", "side_Å": 12.95, "film's_density_g/cm³": 5.26}, "charge": "0", "hydrogen_is": "H on metal", "metals_about_the_vacant_site_in_the_perfect_film": "Ga3", "atoms_within_4_Å_of_the_defect_or_described_below,_by_their_numbers_in_this_cell,_xyz_in_Å": "the vacant site: 0.47 3.35 -0.35; H 179: 0.00 0.00 0.00; Ga 28: -0.51 0.39 -1.45; Ga 55: -0.38 0.11 1.69; Ga 33: 0.74 2.85 1.73; O 108: -0.76 2.13 0.98; O 98: -0.98 2.13 -1.79; Ga 56: -1.91 2.93 -0.23; O 89: 0.30 -1.78 1.70; O 93: 0.33 -2.26 -1.07; Ga 26: 0.91 5.33 -1.91; O 126: 1.33 5.75 -0.08; O 168: 3.08 3.37 -0.69; O 148: 1.33 1.13 1.97; O 91: 0.90 0.01 -2.54; O 147: 1.52 3.79 -2.81; O 161: -1.97 -0.82 -1.69; O 129: 2.26 3.90 1.84; O 160: -2.36 -0.41 1.62; Ga 62: 1.36 -2.63 0.41; Ga 48: 3.14 4.80 0.47; Ga 21: -1.51 -2.57 -1.16; Ga 34: 1.15 -1.83 -2.70; O 94: -0.73 5.86 -2.49; O 118: -0.08 3.65 3.18; O 149: -0.87 0.60 3.45; Ga 3: 3.33 3.27 -2.55; O 170: 3.04 -2.13 0.02; O 116: -2.32 -3.02 0.46; Ga 49: -1.82 2.58 -3.41; O 73: -3.40 2.03 0.51; Ga 1: -3.28 1.13 2.15", "electrons": "one more than O²⁻, OH⁻, H⁻ and H₂ need", "spin's_spread": {"r²SCAN": 0.014, "LAK": 0.016, "HSE06": 0.014}, "atom_with_the_most_spin_in_its_sphere": {"r²SCAN": "Ga 56", "LAK": "Ga 56", "HSE06": "Ga 56"}, "nuclei,_which_are_any_H_and_the_atoms_with_the_most_spin_or_contact_density": [{"nucleus": "¹H of atom 179", "neighbours_(and_how_many_O_each_metal_has)": "Ga at 1.58 Å (3 O), Ga at 1.73 Å (5 O); nearest O at 2.46 and 2.48 Å", "spin_in_s,_p_and_d": {"r²SCAN": "0.003 0.000 0.000", "LAK": "0.003 0.000 0.000", "HSE06": "0.002 0.000 0.000"}, "isotropic_coupling_MHz": {"r²SCAN": 11.5, "LAK": 10.7, "HSE06": 9.3}, "principal_values_MHz": {"r²SCAN": [10.2, 11.1, 13.2], "LAK": [9.4, 10.3, 12.5], "HSE06": [8.0, 8.8, 11.1]}}, {"nucleus": "⁶⁹Ga of atom 56", "neighbours": "O at 1.85, 1.89 and 1.98 Å; nearest metal Ga at 3.14 Å", "from_the_defect_Å": 2.42, "in_the_perfect_film": "O at 1.89, 1.90, 1.90, 1.93 and 2.01 Å; nearest metal Ga at 2.72 Å", "moved_from_there_Å": 2.11, "spin_in_s,_p_and_d": {"r²SCAN": "0.230 0.144 -0.004", "LAK": "0.229 0.135 -0.005", "HSE06": "0.237 0.142 0.001"}, "isotropic_coupling_MHz": {"r²SCAN": 4530, "LAK": 4605, "HSE06": 4618}, "principal_values_MHz": {"r²SCAN": [4445, 4446, 4699], "LAK": [4517, 4519, 4779], "HSE06": [4531, 4532, 4790]}}, {"nucleus": "¹⁷O of atom 98", "neighbours_(and_how_many_O_each_metal_has)": "Ga at 1.84 Å (3 O), Ga at 1.88 Å (5 O), Ga at 1.98 Å (3 O)", "from_the_defect_Å": 2.39, "in_the_perfect_film": "Ga at 1.79 Å (4 O), Ga at 1.85 Å (4 O), Ga at 1.90 Å (5 O)", "moved_from_there_Å": 0.47, "spin_in_s,_p_and_d": {"r²SCAN": "0.009 0.050 0.000", "LAK": "0.009 0.052 0.000", "HSE06": "0.010 0.048 0.000"}, "isotropic_coupling_MHz": {"r²SCAN": -88, "LAK": -89, "HSE06": -87}, "principal_values_MHz": {"r²SCAN": [-77, -78, -108], "LAK": [-79, -79, -109], "HSE06": [-76, -77, -107]}}, {"nucleus": "¹⁷O of atom 108", "neighbours_(and_how_many_O_each_metal_has)": "Ga at 1.82 Å (4 O), Ga at 1.85 Å (3 O), Ga at 2.18 Å (5 O)", "from_the_defect_Å": 2.17, "in_the_perfect_film": "Ga at 1.81 Å (5 O), Ga at 1.89 Å (5 O), Ga at 1.90 Å (4 O)", "moved_from_there_Å": 1.65, "spin_in_s,_p_and_d": {"r²SCAN": "0.005 0.051 0.000", "LAK": "0.005 0.055 0.000", "HSE06": "0.006 0.048 0.000"}, "isotropic_coupling_MHz": {"r²SCAN": -48.4, "LAK": -49.4, "HSE06": -48.0}, "principal_values_MHz": {"r²SCAN": [-37.3, -38.3, -69.5], "LAK": [-38.4, -39.5, -70.2], "HSE06": [-37.3, -38.2, -68.4]}}, {"nucleus": "⁶⁹Ga of atom 28", "neighbours": "O at 1.83, 1.84 and 1.91 Å; H at 1.58 Å; nearest metal Ga at 3.04 Å", "from_the_defect_Å": 1.58, "in_the_perfect_film": "O at 1.83, 1.85, 1.85 and 1.90 Å; nearest metal Ga at 2.80 Å", "moved_from_there_Å": 1.68, "spin_in_s,_p_and_d": {"r²SCAN": "0.001 0.008 0.000", "LAK": "0.001 0.008 0.000", "HSE06": "0.001 0.008 0.000"}, "isotropic_coupling_MHz": {"r²SCAN": 11.0, "LAK": 13.7, "HSE06": 7.4}, "principal_values_MHz": {"r²SCAN": [5.5, 5.6, 22.0], "LAK": [8.3, 8.4, 24.5], "HSE06": [2.3, 2.5, 17.6]}}, {"nucleus": "⁶⁹Ga of atom 55", "neighbours": "O at 1.90, 2.01, 2.01, 2.05 and 2.18 Å; H at 1.73 Å; nearest metal Ga at 2.96 Å", "from_the_defect_Å": 1.73, "in_the_perfect_film": "O at 1.81, 1.86, 1.88, 2.03 and 2.25 Å; nearest metal Ga at 3.07 Å", "moved_from_there_Å": 0.19, "spin_in_s,_p_and_d": {"r²SCAN": "0.002 0.002 0.002", "LAK": "0.002 0.002 0.002", "HSE06": "0.002 0.002 0.002"}, "isotropic_coupling_MHz": {"r²SCAN": 45.5, "LAK": 38.0, "HSE06": 37.5}, "principal_values_MHz": {"r²SCAN": [43.1, 43.4, 49.9], "LAK": [35.5, 35.7, 42.9], "HSE06": [35.3, 35.5, 41.6]}}, {"nucleus": "⁶⁹Ga of atom 1", "neighbours": "O at 1.83, 1.87, 1.87 and 1.88 Å; nearest metal Ga at 2.97 Å", "from_the_defect_Å": 4.08, "in_the_perfect_film": "O at 1.81, 1.86, 1.87 and 1.87 Å; nearest metal Ga at 3.01 Å", "moved_from_there_Å": 0.13, "spin_in_s,_p_and_d": {"r²SCAN": "0.002 0.003 0.001", "LAK": "0.002 0.003 0.001", "HSE06": "0.002 0.003 0.001"}, "isotropic_coupling_MHz": {"r²SCAN": 41.4, "LAK": 35.7, "HSE06": 36.8}, "principal_values_MHz": {"r²SCAN": [38.8, 39.1, 46.2], "LAK": [33.1, 33.4, 40.7], "HSE06": [34.3, 34.7, 41.5]}}, {"nucleus": "⁶⁹Ga of atom 33", "neighbours": "O at 1.82, 1.83, 1.85 and 1.85 Å; nearest metal Ga at 2.96 Å", "from_the_defect_Å": 2.15, "in_the_perfect_film": "O at 1.83, 1.85, 1.85 and 1.87 Å; nearest metal Ga at 2.98 Å", "moved_from_there_Å": 0.45, "spin_in_s,_p_and_d": {"r²SCAN": "-0.001 -0.001 0.000", "LAK": "-0.001 -0.002 0.000", "HSE06": "-0.001 -0.001 0.000"}, "isotropic_coupling_MHz": {"r²SCAN": -13.9, "LAK": -17.0, "HSE06": -13.6}, "principal_values_MHz": {"r²SCAN": [-13.6, -13.9, -14.3], "LAK": [-16.4, -16.7, -17.8], "HSE06": [-13.3, -13.6, -13.8]}}], "ESR_pattern's_standard_deviation_mT": {"whole": {"r²SCAN": 181.0, "LAK": 184.0, "HSE06": 184.5}, "without_the_nucleus_that_adds_most": {"r²SCAN": 2.7, "LAK": 2.4, "HSE06": 2.3}}, "run_times": ["r²SCAN single point with spin, and hyperfine couplings, in VASP (180 atoms): 1,870 s on 16 vCPUs (AMD EPYC).", "LAK single point with spin, and hyperfine couplings, in VASP (180 atoms): 2,002 s on 16 vCPUs (AMD EPYC).", "HSE06 single point with spin, and hyperfine couplings, in VASP (180 atoms): 2,816 s on 32 vCPUs (AMD EPYC)."]}